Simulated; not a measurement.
{"formula": "K2LiRhH6", "space_group": "P-3m1", "property": "refractive index and optical absorption", "method": {"name": "r²SCAN by independent particles, moved to HSE06's gap, without excitons, local fields, phonons or spin–orbit coupling", "program": "dft", "known_error": "In our tests on 54 crystals with direct gaps over 1.2 eV, it missed the refractive index measured below the gap by 3% on average, while Abbe numbers were about a quarter too high, and absorption near the edge was often only half the measured."}, "notes": ["If this gap lies between the filled and the empty d levels of Rh, excitations within that shell can absorb light far below it.", "The onsets share the error of HSE06's gap. In our tests on 13 compounds of Ru, Rh or Os without moments, to which it gave under 2.3 eV, HSE06's gap was always wider than the measured one, by 0.35 eV on average.", "The remaining notes are on the crystal's structure and ground state.", "The gap in r²SCAN is typically 20 to 30% too narrow, by our tests."], "caution": "Some of these results are doubtful; see the notes after them.", "values": {"refractive_index_at_long_wavelengths": 1.76, "electronic_permittivity": 3.11, "refractive_index_at_589_nm": 1.81, "refractive_index_at_589_nm_by_polarisation": {"across c": 1.78, "along c": 1.86}, "birefringence_at_long_wavelengths": 0.065, "birefringence_at_589_nm": 0.077, "abbe_number": 23, "onset_of_direct_absorption_at_1_per_μm_eV": 4.68, "onset_above_band_gap_eV": 0.22, "onset_of_direct_absorption_at_10_per_μm_eV": 5.36, "direct_absorption_at_589_nm_per_μm": 0, "efficiency_of_an_ideal_solar_cell_0.5_μm_thick_by_direct_absorption_percent": 0.0}, "structure": {"cell": {"a": 5.719, "c": 4.891}, "sites": [["K", "2d", "1/3", "2/3", 0.2824], ["Li", "1a", 0, 0, 0], ["Rh", "1b", 0, 0, 0.5], ["H", "6i", 0.1368, 0.8632, 0.6995]], "relaxed_in": "r²SCAN", "starting_structure": "a calculated one, made by putting other elements into a structure from the Materials Project or the Crystallography Open Database and relaxing it with the learned potential PET-OMat"}, "ground_state": {"method": "r²SCAN", "program": "dft", "energy_above_hull_meV_per_atom": 0, "magnetic_order": "none"}, "notes_on_the_results": {"notes": ["Every transition is moved up by 0.93 eV, which makes the least direct gap 4.46 eV, as in HSE06. That is also its band gap.", "The transition across r²SCAN's least direct gap, at L, is forbidden or nearly so: its Kane energy 2|p|²/m is under 0.01 eV. The first transition at that point whose mean Kane energy is 1 eV or more lies 0.92 eV higher.", "Some polarisation reaches 1 per μm at 4.61 eV, and at 4.75 eV all of them do, a spread of 0.14 eV. By axis, it is first reached at 4.75 eV across c and 4.61 eV along c.", "Up to 11 eV, the mean ε₂, smoothed by 0.1 eV, has peaks of 7.5 at 6.0 eV, 2.9 at 8.3 eV and 2.3 at 10.0 eV.", "Spin–orbit coupling, which is left out, narrows the band gap by 0.09 eV, and may move the onsets by as much."]}, "run_times": {"this_property": ["HSE06 single point (10 atoms, 48 k-points): 5 s on 16 vCPUs (AMD EPYC).", "r²SCAN single point with independent-particle optics (10 atoms, 150 k-points, 58 bands, k·p interpolation between the k-points): 16 s on 4 vCPUs (Intel Xeon).", "r²SCAN single point with independent-particle optics (10 atoms, 150 k-points, 1 k-point for the optics, 23 empty bands): 5 s on 4 vCPUs (Intel Xeon).", "Together these used 2.7 vCPU-minutes."]}}